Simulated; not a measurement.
{"formula": "BaPdSnSi2", "space_group": "I4mm", "property": "Bader charges", "method": {"name": "r²SCAN, with Bader's analysis of the density", "program": "our DFT code", "known_error": "In our tests on over 100 crystals, our DFT code's and VASP's mean charges of an element differed by 0.01 e in the median, and by about 0.3 e at most, in perchlorates, where our DFT code's match a calculation with all the electrons."}, "notes": ["A Bader charge is not an oxidation state: in a salt it's usually smaller, and in an alloy it also counts how the atoms share the space.", "Our own script averages the atoms' charges, and gives any maximum of the density on a bond between two like atoms of a non-metal or metalloid to those atoms.", "Electrons between the atoms, as in an electride, count as an atom's unless the density has a maximum there.", "The values leave out spin–orbit coupling."], "structure": {"cell": {"a": 4.613, "c": 10.588}, "sites": [["Ba", "2a", 0, 0, 0], ["Pd", "2a", 0, 0, 0.3427], ["Sn", "2a", 0, 0, 0.6084], ["Si", "4b", 0, 0.5, 0.2558]], "relaxed_in": "r²SCAN", "starting_structure": "a calculated one from the Open Quantum Materials Database"}, "values": {"mean_charges_e": {"Ba": 1.24, "Pd": -0.89, "Sn": -0.15, "Si": -0.1}, "mean_basin_volumes_Å3": {"Ba": 25.1, "Pd": 22.2, "Sn": 25.6, "Si": 19.9}}, "ground_state": {"method": "r²SCAN", "program": "our DFT code", "energy_above_hull_meV_per_atom": 94, "magnetic_order": "none"}, "run_times": {"this_property": ["Our DFT code, r²SCAN single point with Bader charges (5 atoms, 864 k-points): 19 s on 4 vCPUs (AMD EPYC)."]}}